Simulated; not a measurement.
{"step": "Ni(CO)4* → Ni(CO)3* + CO*", "covered_by": "H*, 8 in the cell, or 7.6 a nm²", "face": "δ-Ni₂Si(100)", "about": "Part of a network of reactions for the thermal atomic layer deposition of Ni2Si on itself. The slab was cut from the crystal at rev-vdW-DF2's lattice (a = 5.016, b = 3.715, c = 7.040 Å), and is 6.9 Å thick, with its lowest 44% of atoms held and Ni outermost. In rev-vdW-DF2 it had the lowest surface energy, by only 1 to 3%, of 57 endings of 9 low-index faces that aren't polar, each in its smallest cell, at chemical potentials midway between those of the film's equilibria with its two neighbouring solids. In rev-vdW-DF2's tests of this slab with Cl, CO and an adatom, a finer k-mesh than the energies' moved an energy of adsorption by up to 0.007 eV (0.5%), a wider cell (where the site was the same) by 0.009 eV (0.7%), and more held layers by 0.07 eV (5.0%), where the percentages are of those energies' mean size. The film is taken to be this form of the crystal, though it may grow in another, or be amorphous.", "method": "Plane-wave PAW DFT in our DFT code. rev-vdW-DF2 made the structures and vibrations, from starts that learned potentials proposed, and r²SCAN+rVV10, optB88-vdW and RPBE are single points on those structures. optB88-vdW is close kin to rev-vdW-DF2, so their agreement shows little. RPBE has no dispersion, so it binds large fragments too weakly, to the slab and to each other. A star marks what is adsorbed. Energies are electronic, with no zero-point energy unless they say so. PET-MAD ran with D3 dispersion. The slab is Ni48Si24, with its lowest 32 atoms held, in a cell of 1.05 nm² by 25 Å, with a dipole correction. Its k-mesh is 2×2 shifted for structures and 3×3 for energies, which are extrapolated from a Gaussian smearing of 0.2 eV. Each energy had a search for lower electronic states. rev-vdW-DF2's also tested for a magnet, and the other methods have spin only where it found one. In a bond or a structure the slab's atoms are marked (s) and the layer's (l), and z is from the slab's highest atom under the layer alone. Atoms count as bonded within 1.22 times the sum of their covalent radii plus 0.1 Å, and hollows of different stacking aren't told apart. Wavenumbers are with the slab held still, so by the reduced mass the stretch of a bond to one of its atoms is too low, by up to about half where that atom is much the lighter. The layer is held still too, so the stretch of a heavy atom's bond to one of its light atoms can be several times too low. The layer's copies are spectators, and whatever the equation names is added to them. Every structure has that same count, which stay whole on the slab but are arranged anew, and its energy is taken against the layer alone, as its own search arranged it, which needn't be the lowest way. What is added can squeeze the spectators into the rest of a small cell, which can cost more than on a wide face at this coverage. Only a metal atom that is added, bare or in a complex, may bond to spectators, and not if one of its ligands is their like. Any other bond to one counts as another species, and so as another step. Whether such a layer would form, or last at a process's temperature, isn't tested here. Each reactant and product is at its lowest found, in a cell of its own with the whole layer. But Ni(CO)4* was sought by landing the free molecule, so a lower form may lie behind a barrier. A path may pass through such a form, and the values still count from the given one.", "the_layer_alone_in_rev-vdW-DF2": {"copies_by_their_bonds": {"H to 2 Ni": 4, "H to 1 Ni and 1 Si": 4}}, "search": "The learned potential PET-MAD began 18 scans and 40 guesses with the bonds half made, tried tops in 80 further arrangements of the spectators, and refined the lowest. DFT tried 3 of its lowest paths, and a lower one may exist. Moves between sites, of the spectators too, are taken to be faster than the step.", "known_errors": ["Against 15 barriers of small molecules on Ru, Rh, Ir and NiAl, derived from measurements (three are those of functionals that match molecular beams, one of them RPBE), the mean absolute error was 0.41 eV (46% of the mean size) in rev-vdW-DF2, 0.50 (55%) in r²SCAN+rVV10, 0.35 (39%) in optB88-vdW and 0.16 (18%) in RPBE. On average rev-vdW-DF2 put the 7 from the gas 0.56 eV (77%) too low, the 5 splittings on the surface 0.29 eV (31%) too low and the 3 recombinations 0.28 eV (22%) too high. In rev-vdW-DF2, 29 differences between them of over 0.2 eV (0.87 on average) were 58% off, and 86% had the right sign. So rev-vdW-DF2 missed our pass mark (0.2 eV and 25%, with differences under 50% off and 85% right in sign). RPBE met it. Trends between faces are barely tested. No measured case had a halogen, a precursor or a large ligand, or was on Mo or a silicide.", "In all 26 whole reactions that were checked against tabulated enthalpies (of metal halides, carbonyls and RuO₄), all four methods put the way from the gaseous precursor to the film too far uphill, by a mean 1.6 to 1.9 eV a molecule (47% to 57% of the mean size). Their spread doesn't show this error, and how it's shared among the steps is unknown.", "That check is of clean faces. Among spectators only two values were checked, water's binding among O on Ru and CO's barrier to burning among O on Rh (with 0.44 of a layer, against the measured 0.5), and the mean absolute error was 0.18 eV (20% of the mean size) in rev-vdW-DF2, 0.33 (37%) in r²SCAN+rVV10, 0.18 (21%) in optB88-vdW and 0.27 (30%) in RPBE. These are too few for a pass.", "A lower arrangement may exist. A fragment that is no step's reactant has seldom had such a start.", "Of 161 random states and tops on covered faces, a search twice as long from another seed found one lower by over 0.1 eV for 29 (18%), by 1.12 eV at most, and only a higher one for 25. It found one for 1 of the 2 that had none.", "In 14 random cases with no spin in the narrower cells, VASP's r²SCAN+rVV10 gave the saddles' heights over their two ends within 0.008 eV of this program's on average (1.0% of their mean size), and 0.04 eV at worst."], "outcome": "The top is a saddle that was converged on DFT's forces, with a negative curvature along its mode. DFT relaxations from its two sides gave the structures before and after it. Those could stop at 0.05 eV/Å, so either may be a shelf and no true minimum.", "top_above_the_reactants_eV": {"covered": {"rev-vdW-DF2": 0.52, "r²SCAN+rVV10": 0.45, "optB88-vdW": 0.55, "RPBE": 0.55, "range": "0.10 eV, 19% of their mean size (0.10 eV without RPBE)"}}, "top_above_the_free_molecule_eV": {"covered": {"rev-vdW-DF2": -1.31, "r²SCAN+rVV10": -1.59, "optB88-vdW": -1.4, "RPBE": -0.14, "range": "1.45 eV, 131% of their mean size (0.28 eV without RPBE)", "signs": "agree"}}, "entrance": "PET-MAD pressed the molecule through the layer onto the slab and lifted it off in several ways, and DFT relaxed only the highest point of the lowest one or two, with the height of its centre held and springs that keep its bonds from stretching far, which can raise it. A point whose layer then moved by over 0.8 Å is passed over, so the easiest way in may be lower. It lay 3.9 Å from the slab, and at -0.30 eV against the free molecule in rev-vdW-DF2. So no clear barrier over the gas was seen, but the potential may hide one further in.", "rates": {"about": "By transition-state theory, at kT/h over the highest in free energy of the top and the two sides, with no tunnelling, diffusion or count of equivalent paths. Where two fragments meet, a constant is per site, and is to be multiplied by both coverages. The adsorbate's atoms vibrate harmonically on a rigid slab, with imaginary modes and those under 50 cm⁻¹ raised to that, which understates the entropy of what is loosely bound. They leave out the layer's own vibrations and the entropy of its arrangements. The products apart have no energy here, so no rise to them is counted.", "°C": [200, 300, 400], "forward": {"rev-vdW-DF2_zero_point_change_to_the_top_eV": 0.0, "rev-vdW-DF2_prefactor_over_the_top_at_300_°C_per_s": "1.8e+12", "log10_rate_constant_per_s": {"rev-vdW-DF2": [6.7, 7.7, 8.4], "r²SCAN+rVV10": [7.5, 8.3, 8.9], "optB88-vdW": [6.5, 7.5, 8.2], "RPBE": [6.4, 7.4, 8.1], "range": [1.1, 0.9, 0.8], "range_without_RPBE": [1.0, 0.8, 0.7]}}, "from_the_gas": {"about": "Of an ideal gas that is trapped at every collision, and then either leaves or takes this step, on 15 sites a nm². It assumes a free way to where the path begins, which may be a ready hole in the layer, so the real chance may be orders of magnitude lower.", "collisions_per_site_and_s_at_10_Pa": [6200.0, 5600.0, 5200.0], "log10_chance_per_collision_if_the_way_in_is_free": {"rev-vdW-DF2": [0.0, 0.0, 0.0], "r²SCAN+rVV10": [0.0, 0.0, 0.0], "optB88-vdW": [0.0, 0.0, 0.0], "RPBE": [-4.2, -4.3, -4.4], "range": [4.2, 4.3, 4.4], "range_without_RPBE": [0.0, 0.0, 0.0]}}}, "in_rev-vdW-DF2": {"apart": {"Ni(CO)4*": "Ni to 2 Ni; C to 1 Ni (×2)"}, "along_the_path": {"before": {"eV_against_the_top_on_the_structures_mesh": -0.24, "parting_Ni1–C8_Å": 1.96, "bonded": "Ni to 2 Ni; C to 1 Ni (×2)"}, "top": {"eV_against_the_top_on_the_structures_mesh": 0.0, "parting_Ni1–C8_Å": 2.74, "bonded": "Ni to 1 Ni; C to 1 Ni (×2); O to 1 Ni"}, "after": {"eV_against_the_top_on_the_structures_mesh": -0.04, "parting_Ni1–C8_Å": 3.27, "bonded": "Ni to 1 Ni; C to 1 Ni (×2); O to 1 Ni"}}, "at_the_top": {"bonds_to_the_slab_Å": {"Ni1–Ni(s)": [2.42], "C6–Ni(s)": [1.87], "O7–Ni(s)": [2.09], "C8–Ni(s)": [1.78]}, "own_bonds_Å": {"Ni1–C2": 1.78, "C2–O3": 1.15, "Ni1–C4": 1.8, "C4–O5": 1.15, "Ni1–C6": 1.85, "C6–O7": 1.2, "C8–O9": 1.16}, "bader_charge_e": -0.5, "bader_charges_e": {"Ni1": 0.51, "C2": 0.98, "O3": -1.09, "C4": 0.92, "O5": -1.12, "C6": 0.66, "O7": -1.12, "C8": 0.88, "O9": -1.11}, "work_function_eV": {"the_layer_alone": 5.42, "with_it": 5.14}, "wavenumbers_cm-1": "24i 31 43 48 57 64 86 123 132 150 274 304 321 341 359 384 393 430 445 465 472 490 570 1648 1953 1985 2062", "to_the_nearest_spectators_Å": ["O7–H(l) 2.57", "C8–H(l) 2.80", "Ni1–H(l) 2.91"], "structure_Å": "Ni1 0.00 0.00 2.53; C2 -0.24 0.82 4.09; O3 -0.42 1.33 5.11; C4 0.98 -1.50 2.69; O5 1.46 -2.54 2.87; C6 -1.49 0.62 1.62; O7 -2.49 1.27 1.82; C8 1.85 1.77 1.57; O9 2.37 1.95 2.58; Ni(s) -0.60 -0.19 0.20; Ni(s) -3.10 2.35 0.13; Ni(s) 1.35 1.62 -0.14; H(l) -2.26 3.62 0.81; H(l) 3.50 3.94 0.92; H(l) -0.32 -1.85 0.31"}}, "notes": ["On the clean face's lowest proposed path DFT found no saddle, as it only falls towards the products, so there is no top to compare."], "doubts": ["Some of these results are doubtful; see the notes after them."], "notes_on_the_results": {"doubts": ["In rev-vdW-DF2 1 of 6 starts of Ni(CO)4* didn't stay as they were. The lowest of those became Ni(CO)2* + 2 CO*, 1.05 eV below the given state, which may be short-lived.", "On PET-MAD 20 of 56 starts of Ni(CO)4* broke up, so it may split where it reaches the slab, as most of those starts put it in a ready hole in the layer. Its state is only the lowest that stayed whole.", "In rev-vdW-DF2 2 of 5 starts of Ni(CO)4* on the clean face didn't stay as they were. The lowest of those became Ni(CO)3* + CO*, 1.31 eV below the given state, which may be short-lived.", "On PET-MAD 45 of 112 starts of Ni(CO)4* on the clean face broke up, so it may split as it lands. Its state is only the lowest that stayed whole."]}, "run_times": ["a search for a fragment's layers with the learned potential PET-MAD (97 atoms): 1,831 s on 16 vCPUs (AMD EPYC).", "anneals by molecular dynamics, and relaxations with a learned potential, and not DFT (80 atoms): 147 s on one shared H100.", "relaxations with a learned potential, and not DFT (80 atoms): 1 s on one shared H100.", "rev-vdW-DF2 relaxation of a slab in our DFT code, 5 runs (80 atoms): 53 to 177 s each on 16 vCPUs (AMD EPYC, Intel Xeon).", "rev-vdW-DF2 single point on a slab in our DFT code, with a search for lower electronic states, 4 runs (80 to 89 atoms): 33 to 838 s each on 16 vCPUs (AMD EPYC, Intel Xeon).", "a search for a fragment's poses with the learned potential PET-MAD (81 atoms): 2,002 s on 16 vCPUs (AMD EPYC).", "a search for a step's saddles with the learned potential PET-MAD, 2 runs (81 to 89 atoms): 2,182 to 2,700 s each on 16 vCPUs (AMD EPYC, Intel Xeon).", "a search for a fragment's poses among spectators with the learned potential PET-MAD (89 atoms): 782 s on 16 vCPUs (AMD EPYC).", "rev-vdW-DF2 search for a saddle and its ends in our DFT code, with the learned potential PET-MAD choosing the steps, 2 runs (89 atoms): 2,137 to 2,700 s each on 16 vCPUs (Intel Xeon).", "r²SCAN+rVV10 single point on a slab in our DFT code, with a search for lower electronic states, 2 runs (80 to 89 atoms): 155 to 185 s each on 16 vCPUs (AMD EPYC).", "optB88-vdW single point on a slab in our DFT code, with a search for lower electronic states, 2 runs (80 to 89 atoms): 47 to 255 s each on 16 vCPUs (AMD EPYC, Intel Xeon).", "RPBE single point on a slab in our DFT code, with a search for lower electronic states, 2 runs (80 to 89 atoms): 37 to 97 s each on 16 vCPUs (AMD EPYC, Intel Xeon).", "rev-vdW-DF2 relaxation of a held top in our DFT code, with the learned potential PET-MAD choosing the steps (89 atoms): 229 s on 16 vCPUs (Intel Xeon).", "rev-vdW-DF2 force constants of an adsorbate by finite differences in our DFT code, 2 runs (89 atoms): 490 to 1,075 s each on 16 vCPUs (AMD EPYC, Intel Xeon)."]}